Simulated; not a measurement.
{"formula": "Ga3ZrCl7", "space_group": "Cm", "property": "orbital make-up of the electronic states", "method": {"name": "r²SCAN+rVV10, with Löwdin's projections of the states", "program": "our DFT code", "known_error": "In our tests on 61 crystals, our DFT code and VASP agreed within 0.05 eV on a centre and 1 point on a share nine times in ten, but another choice of orbitals often changes a share by 10 to 60% of itself, and typically moves a centre by 0.1 eV, or by 0.3 for an early metal's d and 0.7 for a metal's p."}, "notes": ["Our DFT code projects the states on free atoms' orbitals, made orthogonal by Löwdin's method, and our own script averages over energy, so counts and shares are approximate.", "A shell's centre is the mean energy of the middle 80% of its filled states, over all its element's atoms, and its marks are the means around their 10% and 90% points. Its count includes its share of the bonds, so a formally empty shell has one too.", "Energies are from the valence-band top, and states are counted down to −17 eV. A shell may have gaps between its marks, so its centre is a mean and needn't be a level. Weight in a distant band can pull a mark far out, and the centre too.", "The shares of the highest filled and the lowest empty state are means over any states that are degenerate with them. Those within 0.3 eV can differ, since a flatter band nearby can outweigh that state.", "The rest of the states lies in shells that aren't named, such as most elements' outer s, or in no orbital, as between the atoms. Most metals' empty p shells aren't projected on, so their neighbours' counts and shares take in part of that weight.", "The remaining notes are on the crystal's structure and ground state.", "The gap of a halide in r²SCAN+rVV10 is typically 25 to 35% too narrow, by our tests."], "caution": "The crystal's structure or ground state is in some doubt; see the notes after the results.", "structure": {"cell": {"a": 9.744, "b": 9.771, "c": 6.755, "beta": 113.14}, "sites": [["Ga", "2a", 0, 0, 0], ["Ga", "4b", 0.0464, 0.2392, 0.4584], ["Zr", "2a", 0.5544, 0, 0.953], ["Cl", "2a", 0.0563, 0, 0.6829], ["Cl", "2a", 0.4114, 0, 0.1775], ["Cl", "2a", 0.6989, 0, 0.7112], ["Cl", "4b", 0.2232, 0.3189, 0.1636], ["Cl", "4b", 0.3929, 0.1806, 0.7147]], "relaxed_in": "r²SCAN+rVV10", "starting_structure": "a calculated one from the Alexandria database"}, "values": {"filled_shells": {"Ga 4s": {"electrons_per_atom": 1.9, "centre_eV": -2.72, "lower_mark_eV": -5.3, "upper_mark_eV": -0.3}, "Ga 4p": {"electrons_per_atom": 0.9, "centre_eV": null, "lower_mark_eV": null, "upper_mark_eV": -1.0}, "Zr 4d": {"electrons_per_atom": 2.4, "centre_eV": null, "lower_mark_eV": null, "upper_mark_eV": -2.0}, "Cl 3p": {"electrons_per_atom": 5.4, "centre_eV": -2.8, "lower_mark_eV": -4.5, "upper_mark_eV": -1.5}}, "shares_within_0.3_eV_of_the_valence_band_top_percent": {"Ga 4s": 50, "Cl 3p": 43, "Ga 4p": 5, "Zr 4d": 2, "the rest": 1}, "shares_within_0.3_eV_of_the_conduction_band_bottom_percent": {"Zr 4d": 74, "Cl 3p": 13, "Ga 4p": 10, "the rest": 3}, "shares_of_the_highest_filled_state_percent": {"Ga 4s": 52, "Cl 3p": 42, "Ga 4p": 4, "the rest": 1}, "shares_of_the_lowest_empty_state_percent": {"Zr 4d": 69, "Ga 4p": 18, "Cl 3p": 9, "Ga 4s": 1, "the rest": 3}}, "ground_state": {"method": "r²SCAN+rVV10", "program": "our DFT code", "energy_above_hull_meV_per_atom": 86, "magnetic_order": "none"}, "notes_on_the_results": {"notes": ["Part of Ga 4p lies far down, among the s bands, which pull its lower mark down to −15.1 eV, and can pull its centre too, which comes out at −5.03 eV, so neither is given as a value.", "Part of Zr 4d lies far down, among the s bands, which pull its lower mark down to −12.9 eV, and can pull its centre too, which comes out at −4.41 eV, so neither is given as a value.", "The remaining notes are on the crystal's structure and ground state.", "The crystal's relaxation moved far from the starting structure.", "The crystal's strongest bonds, judged by their lengths, formed chains before its relaxation, and now form a three-dimensional network."]}, "run_times": {"this_property": ["Our DFT code, r²SCAN+rVV10 single point with density of states (11 atoms, 4×4×4 k-mesh, 9×9×9 k-mesh for the density of states): 68 s on 16 vCPUs (Intel Xeon)."]}}